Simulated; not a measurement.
{"formula": "Ge3Te2Se", "space_group": "P3m1", "property": "Pockels effect", "method": {"name": "r²SCAN perturbation theory for χ⁽²⁾, the Raman tensors and the Born charges, and r²SCAN+rVV10 finite displacements for the vibrations at Γ, in a clamped cell at 0 K and at low optical frequency", "program": "The DFT code, with our own scripts for combining those by Veithen, Gonze and Ghosez's formula", "known_error": "In our tests on three crystals whose gaps in r²SCAN are under 1.5 eV, CdSe's r was 0.9 times the measured one, GaAs's 1.4 times, and CuCl's had the wrong sign."}, "notes": ["r is in Voigt's notation, with x along a and z along c. Symmetry gives the entries that aren't listed, and all change sign in the inverted crystal.", "Each largest value is over all polarisations of the light and directions of the field. The field's sense, which isn't given, is the one that makes r positive, and its parts' signs follow that.", "A field E changes the refractive index n by −n³rE/2.", "The values leave out spin–orbit coupling.", "The remaining notes are on the crystal's structure and ground state.", "Without spin–orbit coupling, a narrow gap in r²SCAN+rVV10 of a compound of Sb, Te, Hg or Tl can be too wide as well as too narrow.", "With spin–orbit coupling a gap in r²SCAN+rVV10 is usually too narrow, so it needn't be nearer the real one than the gap without."], "caution": "The crystal's structure or ground state is in some doubt; see the notes after the results.", "structure": {"cell": {"a": 4.093, "c": 10.596}, "sites": [["Ge", "1a", 0, 0, 0], ["Ge", "1b", "1/3", "2/3", 0.309], ["Ge", "1c", "2/3", "1/3", 0.6558], ["Te", "1a", 0, 0, 0.4506], ["Te", "1b", "1/3", "2/3", 0.797], ["Se", "1c", "2/3", "1/3", 0.1179]], "relaxed_in": "r²SCAN+rVV10", "starting_structure": "a calculated one from the Open Quantum Materials Database"}, "values": {"largest_r_pm_per_V": 39.0, "largest_n3r_pm_per_V": 7426, "largest_n3r_over_the_permittivity_along_the_field_pm_per_V": 86.1, "of_the_largest_r": {"light_polarised": "at θ = 51° from z and φ = 30° from x", "field": "at θ = 80° from z and φ = 30° from x", "electrons_part_pm_per_V": 9.03, "ions_part_pm_per_V": 29.9, "clamped_permittivity_along_the_field": 110.0, "vibrations_that_give_most": [{"frequency_cm-1": 95, "part_pm_per_V": 27.5, "kinetic_energy": "54% on Ge, 32% on Se and 13% on Te"}]}, "of_the_largest_n3r_over_the_permittivity": {"light_polarised": "at θ = 60° from z and φ = 30° from x", "field": "at θ = 30° from z and φ = 30° from x", "refractive_index": 5.812, "r_pm_per_V": 24.9, "electrons_part_pm_per_V": 7.49, "ions_part_pm_per_V": 17.4, "clamped_permittivity_along_the_field": 56.7, "vibrations_that_give_most": [{"frequency_cm-1": 95, "part_pm_per_V": 13.5, "kinetic_energy": "54% on Ge, 32% on Se and 13% on Te"}, {"frequency_cm-1": 152, "part_pm_per_V": 3.03, "kinetic_energy": "60% on Ge, 25% on Te and 15% on Se"}]}, "r_pm_per_V": {"r51": 30.7, "r22": -13.8, "r13": 7.59, "r33": 6.32}, "electrons_parts_pm_per_V": {"r51": 6.07, "r22": -4.4, "r13": 4.81, "r33": 0.4}, "ions_parts_pm_per_V": {"r51": 24.6, "r22": -9.4, "r13": 2.78, "r33": 5.92}, "refractive_indices_for_light_polarised": {"across c": 6.004, "along c": 5.345}}, "ground_state": {"method": "r²SCAN+rVV10", "program": "dft", "energy_above_hull_meV_per_atom": 45, "magnetic_order": "none"}, "notes_on_the_results": {"notes": ["The electrons' response keeps r²SCAN's own gap, which is about 1.0 eV on its k-mesh, though a mesh can miss the band edges. The cell is clamped, as above its acoustic resonances, so the part that a piezoelectric strain adds is left out.", "The product n³r is largest for about the same light and field as r.", "The remaining notes are on the crystal's structure and ground state.", "Learned potentials relaxed some other structures of this formula and put them higher, and DFT didn't calculate them, so one may still be lower."]}, "run_times": {"this_property": ["r²SCAN DFPT Raman tensors and χ⁽²⁾ with their ground state (6 atoms, 108 k-points, 605-point k-mesh for the density and further k-points of its own for the field's response): 26 min on 16 vCPUs (AMD EPYC).", "r²SCAN+rVV10 finite-difference Γ-point phonons with their ground state (6 atoms, 243 k-points): 34 s on 16 vCPUs (AMD EPYC).", "r²SCAN DFPT permittivity and Born charges with their ground state (6 atoms, 243 k-points, 1,125-point k-mesh for the density and further k-points of its own for the field's response): 3.2 min on 16 vCPUs (AMD EPYC).", "Together these used 8.0 vCPU-hours."]}}